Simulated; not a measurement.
{"formula": "HfV2Se6", "space_group": "C2/m", "property": "electric field gradients and quadrupole couplings", "method": {"name": "r²SCAN+rVV10", "program": "dft", "known_error": "In our tests on 74 crystals, none a known magnet or with a U, 83 quadrupole couplings lay typically 10% from the measured ones, but small ones can be far off, and in four salts with nearly degenerate d orbitals Fe's Mössbauer splittings were mostly 1.6 to 3 times too large."}, "notes": ["The gradients are for atoms at rest. Vzz is the tensor's principal value of largest size. A coupling is the size of eQVzz/h, for the isotope's tabulated quadrupole moment Q (Stone, IAEA, INDC(NDS)-0833, 2021). A site's number counts its element's sites in the structure's order.", "Spin–orbit coupling is left out, which can move the gradients at and beside Hf. In our tests it moved some heavy elements' by next to nothing, and Bi's in Bi₂Se₃ by over half.", "The gradients are those of the magnetic state, whose order, uneven filling of the orbitals or slight distortion can give a site a gradient or an asymmetry that the structure's symmetry forbids. Where it makes a site's atoms differ, the largest is given. An NQR line leaves out the hyperfine field of that order, which would split it.", "The remaining notes are on the crystal's structure and ground state.", "Without a U, r²SCAN+rVV10 can turn an insulating sulfide or selenide with moments into a metal, as r²SCAN did GaV₄S₈ in our tests, though most such metals had no gap in HSE06 either.", "r²SCAN+rVV10 can give a metal moments that are too large, or that the real one lacks, and can choose the wrong order."], "caution": "Some of these results are doubtful; see the notes after them.", "values": {"sites": {"Hf": {"Vzz_1e21_V_per_m2": -11.6, "asymmetry": 0.88, "isotope": "177Hf", "quadrupole_coupling_size_MHz": 948, "highest_NQR_line_MHz": 186}, "V": {"Vzz_1e21_V_per_m2": -3.52, "asymmetry": 0.39, "Vzz_axis": "at 33° to its shortest bond (to Se)", "isotope": "51V", "quadrupole_coupling_size_MHz": 4.42, "highest_NQR_line_MHz": 0.934}, "Se1": {"Vzz_1e21_V_per_m2": -8.0, "asymmetry": 0.72}, "Se2": {"Vzz_1e21_V_per_m2": -10.4, "asymmetry": 0.03}, "Se3": {"Vzz_1e21_V_per_m2": 9.75, "asymmetry": 0.43}}}, "structure": {"cell": {"a": 16.188, "b": 3.511, "c": 7.558, "beta": 108.64}, "sites": [["Hf", "2a", 0, 0, 0], ["V", "4i", 0.3246, 0, 0.6554], ["Se", "4i", 0.1726, 0, 0.1024], ["Se", "4i", 0.1662, 0, 0.5768], ["Se", "4i", 0.4947, 0, 0.7394]], "relaxed_in": "r²SCAN+rVV10", "starting_structure": "a calculated one from the Alexandria database"}, "ground_state": {"method": "r²SCAN+rVV10", "program": "dft", "energy_above_hull_meV_per_atom": 50, "magnetic_order": "ferromagnetic", "kind_of_order_is_decided_in_this_method": false}, "notes_on_the_results": {"notes": ["By Löwdin's projections, V's d orbitals hold 3.73 electrons, and dxy + dx²−y² − (dxz + dyz)/2 − dz² is −0.11, with z along the axis of Vzz. These counts move charge from anions to cations, so they compare only between sites with like neighbours, and to about 0.03 electron. A positive imbalance makes Vzz more positive, but uneven p orbitals, which aren't counted, often outweigh it.", "At Hf, Se1, Se2 and Se3, a coarser mesh of k-points may change the gradient by up to a quarter, or by 0.04 × 10²¹ V/m² where it is small.", "Where the asymmetry is near 1, Vzz's sign and axis say little.", "The remaining notes are on the crystal's structure and ground state.", "The magnetic order is undecided, since the lowest states are too close to rank with confidence."]}, "run_times": {"this_property": ["r²SCAN+rVV10 single point with electric field gradients, 2 runs (9 atoms, spin-polarised): 1.8 min (972 k-points) and 4.0 min (2,112 k-points) on 16 vCPUs (Intel Xeon).", "r²SCAN+rVV10 single point (9 atoms, 450 k-points, spin-polarised): 63 s on 16 vCPUs (AMD EPYC).", "Together these used 1.8 vCPU-hours."]}}